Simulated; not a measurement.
{"formula": "Ba2InRuO6", "space_group": "P-3m1", "property": "Raman spectrum", "method": {"name": "harmonic modes at Γ, from force constants by displacements in r²SCAN", "program": "The DFT code, with our own scripts for the modes and their symmetries", "known_error": "In our tests on 11 magnets with a gap, ten of them with a U, half of 62 measured Raman lines were met within 1.2%, and nine in ten within 3.8%; none of those crystals had an imaginary mode at Γ."}, "notes": ["Only a few kinds of bond are examined in naming a mode's motion, so it may also stretch others.", "At third order the DFT code takes a magnet only in a GGA without a U, whose gap is usually far too narrow, and the response may then be several times too large.", "The magnetic order has less symmetry than the atoms, and the modes are averaged over its domains, so any splitting that it causes is left out.", "Scattering by magnons is left out.", "A negative frequency is an imaginary one.", "The remaining notes are on the crystal's structure and ground state.", "A real form can lie above another if it is made at high pressure or temperature. DFT can also misrank two forms, as r²SCAN puts rutile above anatase, and hcp Co above bcc.", "r²SCAN can choose the wrong magnetic order, or give one to a crystal that really has none."], "caution": "Some of these results are doubtful; see the notes after them.", "structure": {"cell": {"a": 5.862, "c": 14.509}, "sites": [["Ba", "2c", 0, 0, 0.2473], ["Ba", "2d", "1/3", "2/3", 0.0946], ["Ba", "2d", "1/3", "2/3", 0.4019], ["In", "1a", 0, 0, 0], ["In", "2d", "1/3", "2/3", 0.6514], ["Ru", "1b", 0, 0, 0.5], ["Ru", "2d", "1/3", "2/3", 0.8431], ["O", "6i", 0.1561, 0.8439, 0.5778], ["O", "6i", 0.1728, 0.8272, 0.9155], ["O", "6i", 0.513, 0.487, 0.2427]], "relaxed_in": "r²SCAN", "starting_structure": "a measured one from the Crystallography Open Database"}, "values": {"lines_allowed_by_symmetry": 25, "strongest_line_cm-1": null, "strongest_line_percent_of_area": null, "strongest_line_efficiency_1e-9_per_cm_per_sr": null, "total_efficiency_1e-9_per_cm_per_sr": null, "lines": [{"frequency_cm-1": -79, "symmetry": "Eg", "kinetic_energy_and_motion": "O 94%"}, {"frequency_cm-1": 62, "symmetry": "Eg", "kinetic_energy_and_motion": "Ba 65%, O 20%"}, {"frequency_cm-1": 69, "symmetry": "A1g", "kinetic_energy_and_motion": "Ba 94%"}, {"frequency_cm-1": 82, "symmetry": "Eg", "kinetic_energy_and_motion": "Ba 60%, O 32%"}, {"frequency_cm-1": 83, "symmetry": "A1g", "kinetic_energy_and_motion": "Ba 98%"}, {"frequency_cm-1": 104, "symmetry": "Eg", "kinetic_energy_and_motion": "Ba 81%, O 17%"}, {"frequency_cm-1": 105, "symmetry": "A1g", "kinetic_energy_and_motion": "Ba 99%"}, {"frequency_cm-1": 109, "symmetry": "Eg", "kinetic_energy_and_motion": "Ba 75%, O 25%"}, {"frequency_cm-1": 146, "symmetry": "A1g", "kinetic_energy_and_motion": "In 45%, Ru 34%, O 17%"}, {"frequency_cm-1": 156, "symmetry": "Eg", "kinetic_energy_and_motion": "O 37%, In 36%"}, {"frequency_cm-1": 194, "symmetry": "Eg", "kinetic_energy_and_motion": "In 48%, Ru 25%, O 24%"}, {"frequency_cm-1": 264, "symmetry": "A1g", "kinetic_energy_and_motion": "In 41%, Ru 35%, O 23%"}, {"frequency_cm-1": 308, "symmetry": "Eg", "kinetic_energy_and_motion": "O 97%"}, {"frequency_cm-1": 321, "symmetry": "Eg", "kinetic_energy_and_motion": "O 98%"}, {"frequency_cm-1": 338, "symmetry": "A1g", "kinetic_energy_and_motion": "O 97%"}, {"frequency_cm-1": 356, "symmetry": "Eg", "kinetic_energy_and_motion": "O 76%, Ru 22%"}, {"frequency_cm-1": 357, "symmetry": "A1g", "kinetic_energy_and_motion": "O 84%"}, {"frequency_cm-1": 382, "symmetry": "Eg", "kinetic_energy_and_motion": "O 99%"}, {"frequency_cm-1": 467, "symmetry": "Eg", "kinetic_energy_and_motion": "O 89%; stretches Ru–O"}, {"frequency_cm-1": 531, "symmetry": "Eg", "kinetic_energy_and_motion": "O 95%; stretches Ru–O"}, {"frequency_cm-1": 537, "symmetry": "A1g", "kinetic_energy_and_motion": "O 92%"}, {"frequency_cm-1": 602, "symmetry": "A1g", "kinetic_energy_and_motion": "O 89%; stretches Ru–O"}, {"frequency_cm-1": 614, "symmetry": "Eg", "kinetic_energy_and_motion": "O 99%; stretches Ru–O"}, {"frequency_cm-1": 773, "symmetry": "A1g", "kinetic_energy_and_motion": "O 96%; stretches Ru–O"}, {"frequency_cm-1": 796, "symmetry": "A1g", "kinetic_energy_and_motion": "O 99%; stretches Ru–O"}], "optical_modes_by_where_symmetry_allows_them": {"Raman": "11A1g + 14Eg", "infrared": "12A2u + 15Eu", "neither Raman nor infrared": "3A1u + 3A2g"}}, "ground_state": {"method": "r²SCAN", "program": "dft", "energy_above_hull_meV_per_atom": 29, "magnetic_order": "antiferromagnetic"}, "notes_on_the_results": {"notes": ["The run for the Raman lines' strengths gave no result.", "An imaginary frequency means that in r²SCAN the crystal would distort along that vibration. Moving the atoms along the vibration at 79i cm⁻¹ would lower the space group to C2/m, or further, depending on how its components are combined.", "An imaginary mode, A2g at 73i cm⁻¹, isn't Raman-active, and so isn't among the lines.", "Its harmonic spectrum, by frozen waves, has a mode of 80i cm⁻¹ at Γ, so the crystal may distort at 0 K, and all of this is for the undistorted structure.", "The remaining notes are on the crystal's structure and ground state.", "The crystal lies 29 meV per atom above another structure of this formula, one from Alexandria in space group Fm-3m.", "Without a U, the gap in r²SCAN of a compound with moments on an open d shell can be several times too narrow.", "The ground state leaves out spin–orbit coupling, which is strong on Ru, and can change or remove the moments, and with them the order and any gap."]}, "run_times": {"this_property": ["r²SCAN finite-difference Γ-point phonons with their ground state (60 atoms, 30 k-points, spin-polarised): 5.2 h on 16 vCPUs (AMD EPYC).", "PBEsol single point (60 atoms, 12 k-points, spin-polarised): 14 s on 16 vCPUs (AMD EPYC).", "PBEsol DFPT Raman tensors and χ⁽²⁾ with their ground state, stopped by an error (60 atoms, 24 k-points, spin-polarised): 68 min on 16 vCPUs (AMD EPYC).", "Together these used 101 vCPU-hours."]}}